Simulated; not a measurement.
{"formula": "RbFe(SeO3)(SeO4)", "space_group": "R-3m", "property": "infrared spectrum", "method": {"name": "r²SCAN+U (U = 2.5 eV on Fe), from the harmonic vibrations at Γ and the Born charges, with those charges from Berry phases, and with the electronic permittivity in HSE06", "program": "dft", "known_error": "In our tests of r²SCAN on 200 measured infrared and Raman lines of 41 crystals, half of the frequencies were within 1.6% and nine in ten within 7%, soft ones worst, but no intensity was compared with a measurement; none of those tests was on a magnet."}, "notes": ["In our tests HSE06's electronic permittivity was 5% below the measured one in MnO, and 7 to 25% below PBEsol+U's in four oxides.", "By symmetry, the optical modes are 8A1g + 10Eg, seen in Raman spectra alone; 9A2u + 11Eu, seen in infrared spectra alone; and 2A1u + 2A2g, seen in neither.", "Only a few kinds of bond are examined in naming a mode's motion, so it may also stretch others.", "The magnetic order has less symmetry than the atoms, and the modes are averaged over its domains, so any splitting that it causes is left out.", "The lines are at their harmonic, transverse frequencies, and a negative one is imaginary. Stability away from Γ wasn't calculated. Intensities are areas, averaged over directions and for a mole of the formula as it's written. A relative one has the largest as 100, and is null where symmetry forbids the line. Brackets give the direction of the field that is absorbed. Only the main shares of the kinetic energy are given.", "The remaining notes are on the crystal's structure and ground state.", "In our tests on oxides, the gap in r²SCAN with a U missed measured ones by 0.5 eV on average, and was about as often too wide as too narrow.", "r²SCAN+U can choose the wrong magnetic order, or give one to a crystal that really has none."], "caution": "Some of these results are doubtful; see the notes after them.", "structure": {"cell": {"a": 5.447, "c": 40.867}, "sites": [["Rb", "3a", 0, 0, 0], ["Rb", "3b", 0, 0, 0.5], ["Fe", "6c", 0, 0, 0.0981], ["Se", "6c", 0, 0, 0.2289], ["Se", "6c", 0, 0, 0.385], ["O", "6c", 0, 0, 0.3455], ["O", "18h", 0.1594, 0.8406, 0.791], ["O", "18h", 0.1646, 0.8354, 0.6012]], "relaxed_in": "r²SCAN+U (U = 2.5 eV on Fe)", "starting_structure": "a measured one from the Crystallography Open Database"}, "values": {"infrared_active_lines": 20, "strongest_line_cm-1": null, "as_calculated_for_the_unstable_structure": {"strongest_line_cm-1": 674, "its_intensity_km_per_mol": 2228, "total_intensity_km_per_mol": 7461, "highest_polar_longitudinal_frequency_cm-1": 974, "lines": [{"frequency_cm-1": -81, "symmetry": "A2g", "relative_intensity": null, "raman_active": false, "kinetic_energy": "O 100%", "motion": "turns SeO₄ groups"}, {"frequency_cm-1": -81, "symmetry": "A1u", "relative_intensity": null, "raman_active": false, "kinetic_energy": "O 100%", "motion": "turns SeO₄ groups"}, {"frequency_cm-1": 34, "symmetry": "Eg", "relative_intensity": null, "raman_active": true, "kinetic_energy": "Se 47%, O 34%, Fe 19%"}, {"frequency_cm-1": 42, "symmetry": "Eu (⊥ c)", "relative_intensity": 2, "raman_active": false, "kinetic_energy": "Rb 47%, O 35%, Se 17%"}, {"frequency_cm-1": 45, "symmetry": "A1g", "relative_intensity": null, "raman_active": true, "kinetic_energy": "Se 49%, O 34%, Fe 17%"}, {"frequency_cm-1": 59, "symmetry": "Eu (⊥ c)", "relative_intensity": 0, "raman_active": false, "kinetic_energy": "Rb 64%, O 20%"}, {"frequency_cm-1": 59, "symmetry": "Eg", "relative_intensity": null, "raman_active": true, "kinetic_energy": "O 65%, Se 33%"}, {"frequency_cm-1": 71, "symmetry": "Eu (⊥ c)", "relative_intensity": 2, "raman_active": false, "kinetic_energy": "Rb 66%, O 26%"}, {"frequency_cm-1": 76, "symmetry": "A2u (∥ c)", "relative_intensity": 1, "raman_active": false, "kinetic_energy": "Rb 87%"}, {"frequency_cm-1": 97, "symmetry": "A2u (∥ c)", "relative_intensity": 0, "raman_active": false, "kinetic_energy": "Rb 89%"}, {"frequency_cm-1": 125, "symmetry": "Eu (⊥ c)", "relative_intensity": 9, "raman_active": false, "kinetic_energy": "O 69%, Se 23%"}, {"frequency_cm-1": 140, "symmetry": "A2g", "relative_intensity": null, "raman_active": false, "kinetic_energy": "O 100%", "motion": "turns SeO₃ groups"}, {"frequency_cm-1": 140, "symmetry": "A1u", "relative_intensity": null, "raman_active": false, "kinetic_energy": "O 100%", "motion": "turns SeO₃ groups"}, {"frequency_cm-1": 146, "symmetry": "Eg", "relative_intensity": null, "raman_active": true, "kinetic_energy": "O 76%, Se 20%", "motion": "turns SeO₄ groups"}, {"frequency_cm-1": 165, "symmetry": "A1g", "relative_intensity": null, "raman_active": true, "kinetic_energy": "Se 73%, O 23%", "motion": "shifts SeO₃ groups"}, {"frequency_cm-1": 167, "symmetry": "A2u (∥ c)", "relative_intensity": 0, "raman_active": false, "kinetic_energy": "Se 71%, O 22%"}, {"frequency_cm-1": 213, "symmetry": "Eu (⊥ c)", "relative_intensity": 10, "raman_active": false, "kinetic_energy": "Fe 41%, O 38%, Se 21%"}, {"frequency_cm-1": 216, "symmetry": "Eg", "relative_intensity": null, "raman_active": true, "kinetic_energy": "Fe 43%, O 36%, Se 22%"}, {"frequency_cm-1": 243, "symmetry": "A2u (∥ c)", "relative_intensity": 2, "raman_active": false, "kinetic_energy": "Fe 73%, Se 17%"}, {"frequency_cm-1": 249, "symmetry": "A1g", "relative_intensity": null, "raman_active": true, "kinetic_energy": "Fe 67%, Se 23%"}, {"frequency_cm-1": 272, "symmetry": "Eu (⊥ c)", "relative_intensity": 54, "raman_active": false, "kinetic_energy": "O 82%"}, {"frequency_cm-1": 273, "symmetry": "Eg", "relative_intensity": null, "raman_active": true, "kinetic_energy": "O 82%"}, {"frequency_cm-1": 319, "symmetry": "Eu (⊥ c)", "relative_intensity": 7, "raman_active": false, "kinetic_energy": "O 96%", "motion": "bends SeO₄ groups"}, {"frequency_cm-1": 320, "symmetry": "Eg", "relative_intensity": null, "raman_active": true, "kinetic_energy": "O 96%", "motion": "bends SeO₄ groups"}, {"frequency_cm-1": 376, "symmetry": "A2u (∥ c)", "relative_intensity": 7, "raman_active": false, "kinetic_energy": "O 83%, Se 16%", "motion": "bends SeO₄ groups"}, {"frequency_cm-1": 388, "symmetry": "Eu (⊥ c)", "relative_intensity": 7, "raman_active": false, "kinetic_energy": "O 69%, Se 30%", "motion": "bends SeO₄ groups"}, {"frequency_cm-1": 391, "symmetry": "Eg", "relative_intensity": null, "raman_active": true, "kinetic_energy": "O 70%, Se 29%", "motion": "bends SeO₄ groups"}, {"frequency_cm-1": 395, "symmetry": "A1g", "relative_intensity": null, "raman_active": true, "kinetic_energy": "O 87%", "motion": "bends SeO₄ groups"}, {"frequency_cm-1": 449, "symmetry": "Eu (⊥ c)", "relative_intensity": 10, "raman_active": false, "kinetic_energy": "O 78%", "motion": "stretches Fe–O"}, {"frequency_cm-1": 453, "symmetry": "Eg", "relative_intensity": null, "raman_active": true, "kinetic_energy": "O 79%", "motion": "stretches Fe–O"}, {"frequency_cm-1": 570, "symmetry": "A2u (∥ c)", "relative_intensity": 12, "raman_active": false, "kinetic_energy": "O 78%", "motion": "bends SeO₃ groups"}, {"frequency_cm-1": 595, "symmetry": "A1g", "relative_intensity": null, "raman_active": true, "kinetic_energy": "O 77%", "motion": "bends SeO₃ groups"}, {"frequency_cm-1": 674, "symmetry": "Eu (⊥ c)", "relative_intensity": 100, "raman_active": false, "kinetic_energy": "O 81%, Se 19%", "motion": "stretches Se–O antisymmetrically"}, {"frequency_cm-1": 678, "symmetry": "Eg", "relative_intensity": null, "raman_active": true, "kinetic_energy": "O 81%, Se 19%", "motion": "stretches Se–O antisymmetrically"}, {"frequency_cm-1": 816, "symmetry": "Eu (⊥ c)", "relative_intensity": 91, "raman_active": false, "kinetic_energy": "O 81%, Se 19%", "motion": "stretches Se–O antisymmetrically"}, {"frequency_cm-1": 816, "symmetry": "Eg", "relative_intensity": null, "raman_active": true, "kinetic_energy": "O 81%, Se 19%", "motion": "stretches Se–O antisymmetrically"}, {"frequency_cm-1": 834, "symmetry": "A1g", "relative_intensity": null, "raman_active": true, "kinetic_energy": "O 92%", "motion": "stretches Se–O symmetrically"}, {"frequency_cm-1": 834, "symmetry": "A2u (∥ c)", "relative_intensity": 0, "raman_active": false, "kinetic_energy": "O 92%", "motion": "stretches Se–O symmetrically"}, {"frequency_cm-1": 888, "symmetry": "A2u (∥ c)", "relative_intensity": 5, "raman_active": false, "kinetic_energy": "O 99%", "motion": "stretches Se–O symmetrically"}, {"frequency_cm-1": 893, "symmetry": "A1g", "relative_intensity": null, "raman_active": true, "kinetic_energy": "O 99%", "motion": "stretches Se–O symmetrically"}, {"frequency_cm-1": 949, "symmetry": "A2u (∥ c)", "relative_intensity": 16, "raman_active": false, "kinetic_energy": "O 79%, Se 21%", "motion": "stretches Se–O antisymmetrically"}, {"frequency_cm-1": 972, "symmetry": "A1g", "relative_intensity": null, "raman_active": true, "kinetic_energy": "O 77%, Se 23%", "motion": "stretches Se–O antisymmetrically"}]}}, "ground_state": {"method": "r²SCAN+U", "program": "dft", "energy_above_hull_meV_per_atom": 0, "magnetic_order": "antiferromagnetic"}, "notes_on_the_results": {"notes": ["The second strongest line, at 816 cm⁻¹, is 91% as strong as the strongest, so a small error could make them change places. No line or strength counts as a value, since the structure is unstable.", "The Born charges, as means over directions and each element's atoms, are 1.28 for Rb, 4.13 for Fe, 3.42 for Se and −1.75 for O. A line's dipole needn't follow from the mean Born charges, since their principal values run from 2.60 to 4.90 for Fe, from 1.18 to 4.15 for Se and from −3.58 to −0.91 for O.", "An imaginary frequency means that in r²SCAN+U the crystal would distort along that vibration. Moving the atoms along the vibration at 81i cm⁻¹ would lower the space group to R-3.", "The remaining notes are on the crystal's structure and ground state.", "A non-collinear magnetic order, of which none was calculated, is likely to be lower."]}, "run_times": {"this_property": ["r²SCAN+U finite-difference Γ-point phonons with their ground state (44 atoms, 25 k-points, spin-polarised): 16 min on 16 vCPUs (AMD EPYC).", "r²SCAN+U single point with Berry-phase polarisation, 41 runs (44 atoms, 108 k-points, spin-polarised): 42 s to 3.8 min each on 16 vCPUs, summing to 1.8 h.", "HSE06 single point (44 atoms, 10 k-points, spin-polarised): 82 s on 16 vCPUs (AMD EPYC).", "HSE06 DFPT permittivity and Born charges with their ground state (44 atoms, 10 k-points, further k-points of its own for the field's response, spin-polarised): 15 min on 32 vCPUs (AMD EPYC).", "Together these used 42 vCPU-hours."]}}